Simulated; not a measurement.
{"formula": "CaCu2Zn10", "space_group": "Fmmm", "property": "Bader charges", "method": {"name": "r²SCAN, with Bader's analysis of the density", "program": "our DFT code", "known_error": "In our tests on over 100 crystals, our DFT code's and VASP's mean charges of an element differed by 0.01 e in the median, and by about 0.3 e at most, in perchlorates, where our DFT code's match a calculation with all the electrons."}, "notes": ["Sites are numbered by element in the order of the structure's list, and are given only where an element's atoms differ by 0.05 e or more.", "A Bader charge is not an oxidation state: in a salt it's usually smaller, and in an alloy it also counts how the atoms share the space.", "Our own script averages the atoms' charges, and gives any maximum of the density on a bond between two like atoms of a non-metal or metalloid to those atoms.", "Electrons between the atoms, as in an electride, count as an atom's unless the density has a maximum there."], "structure": {"cell": {"a": 4.974, "b": 12.454, "c": 12.466}, "sites": [["Ca", "4a", 0, 0, 0], ["Cu", "8e", 0.25, 0.25, 0], ["Zn", "8d", 0.25, 0, 0.25], ["Zn", "16m", 0, 0.1131, 0.3917], ["Zn", "16m", 0, 0.1795, 0.1723]], "relaxed_in": "r²SCAN", "starting_structure": "a calculated one from the Alexandria database"}, "values": {"mean_charges_e": {"Ca": 1.35, "Cu": -0.28, "Zn": -0.08}, "charges_of_unlike_sites_e": {"Zn1": -0.17, "Zn2": -0.11, "Zn3": -0.01}, "mean_basin_volumes_Å3": {"Ca": 13.3, "Cu": 13.8, "Zn": 15.2}}, "ground_state": {"method": "r²SCAN", "program": "our DFT code", "energy_above_hull_meV_per_atom": 44, "magnetic_order": "none"}, "run_times": {"this_property": ["Our DFT code, r²SCAN single point with Bader charges (13 atoms, 500 k-points): 19 s on 16 vCPUs (AMD EPYC)."]}}